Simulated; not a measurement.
{"fragment": "CCN", "formula": "C2N", "face": "PtSi(011)", "about": "Part of a survey of atoms and small clusters of C, B, Si and P, some with N or O, which a precursor or co-reactant might leave in the thermal atomic layer deposition of PtSi on itself. The slab was cut from the crystal at rev-vdW-DF2's lattice (a = 5.657, b = 3.626, c = 5.967 Å), and is 8.2 Å thick, with its lowest 50% of atoms held and Si outermost. In rev-vdW-DF2 it had the lowest surface energy of 37 endings of 9 low-index faces that aren't polar, each in its smallest cell, at chemical potentials midway between those of the film's equilibria with its two neighbouring solids. In rev-vdW-DF2's tests of this slab with Cl, CO and an adatom, a finer k-mesh than the energies' moved an energy of adsorption by up to 0.02 eV (1.4%), and more held layers by 0.11 eV (9.7%), where the percentages are of those energies' mean size.", "method": "Plane-wave PAW DFT. rev-vdW-DF2 made the structures and vibrations, from starts that learned potentials proposed, and r²SCAN+rVV10, optB88-vdW and RPBE are single points on those structures. optB88-vdW is close kin to rev-vdW-DF2, so their agreement shows little, and RPBE has no dispersion, so it binds large fragments too weakly. A star marks what is adsorbed. Each fragment is alone in its cell on a clean face, where a film that grows is crowded and rough. Energies are electronic, with no zero-point energy unless they say so. The slab is Pt48Si48, with its lowest 48 atoms held, in a cell of 1.58 nm² by 22.5 Å, with a dipole correction. Its k-mesh is 2×2 shifted for structures and 2×2 shifted for energies, which are extrapolated from a Gaussian smearing of 0.2 eV. Each energy had a search for lower electronic states. rev-vdW-DF2's also tested for a magnet, and the other methods have spin only where it found one. Free molecules and solids were relaxed in rev-vdW-DF2 too, in cells and meshes of their own, and each method has one cutoff for them and the slab. Atoms count as bonded within 1.22 times the sum of their covalent radii plus 0.1 Å, and hollows of different stacking aren't told apart. Wavenumbers are with the slab held still, so by the reduced mass the stretch of a bond to one of its atoms is too low, by up to about half where that atom is much the lighter.", "search": "The learned potential PET-MAD relaxed 112 starts, which were made by docking it at random sites. It then tried 64 changes to the lowest. Another learned potential relaxed 144 more starts. DFT relaxed 3 of the proposed structures.", "known_errors": ["Against 9 binding energies of H, O and small molecules on Ru, Rh and Ir, derived from measurements, the mean absolute error was 0.33 eV (29% of the mean size) in rev-vdW-DF2, 0.49 (43%) in r²SCAN+rVV10, 0.33 (29%) in optB88-vdW and 0.29 (25%) in RPBE. In rev-vdW-DF2, all of them were too strong. RPBE's error is mostly that of NH₃ and two alkanes, which it binds too weakly or not at all. In rev-vdW-DF2, 7 differences between them of over 0.2 eV (0.61 on average) were 25% off, and 100% had the right sign. So rev-vdW-DF2 missed our pass mark (0.2 eV and 25%, with differences under 50% off and 85% right in sign). Trends between faces are barely tested. No measured case had a halogen, a precursor or a large ligand, or was on Mo or a compound.", "No measured case had B, Si, P, a bare cluster or a C–C scission, and the error in an energy of formation grows with each atom.", "A random 75 early fragments were searched again, about three times as hard and from another seed. In rev-vdW-DF2 that found a state over 0.1 eV lower (3% of a mean formation energy) in 6 of them, by at most 0.8 eV. The larger ones among them had had about 50 to 65 starts on PET-MAD, where later ones have 112."], "formation_energy_eV": {"reaction": "2 CH4(g) + NH3(g) → CCN* + 5.5 H2(g)", "rev-vdW-DF2": 4.69, "r²SCAN+rVV10": 4.97, "optB88-vdW": 4.55, "RPBE": 5.25, "range": "0.70 eV, 14% of their mean size (0.42 eV without RPBE)", "signs": "agree"}, "in_rev-vdW-DF2": {"bonded": "C to 1 Si; N to 1 Si", "bonds_to_the_slab_Å": {"C1–Si(s)": [1.77], "N3–Si(s)": [1.74]}, "own_bonds_Å": {"C1–C2": 1.29, "C2–N3": 1.26}, "bader_charge_e": -1.88, "bader_charges_e": {"C1": -0.72, "C2": 0.4, "N3": -1.56}, "work_function_eV": {"clean": 5.07, "with_it": 5.53}, "largest_move_of_a_slab_atom_Å": 0.15, "poses_and_their_eV_above_it_on_the_structures_mesh": [["C to 1 Si; N to 1 Si", 0.0], ["C to 2 Pt and 1 Si; N to 1 Si", 0.05]], "structure_Å": "C1 0.00 0.00 1.74; C2 -0.97 -0.86 1.78; N3 -1.91 -1.69 1.68; Si(s) 0.26 0.49 0.06; Si(s) -2.11 -2.07 -0.01"}, "run_times": ["a search for a fragment's poses with the learned potential PET-MAD (99 atoms): 716 s on 16 vCPUs (Intel Xeon).", "relaxations with a learned potential, and not DFT (99 atoms): 18 s on one shared H100.", "rev-vdW-DF2 relaxation of a slab, 4 runs (96 to 99 atoms): 43 to 168 s each on 16 vCPUs (AMD EPYC, Intel Xeon).", "rev-vdW-DF2 single point on a slab, with a search for lower electronic states, 4 runs (96 to 99 atoms): 43 to 395 s each on 16 vCPUs (AMD EPYC, Intel Xeon).", "r²SCAN+rVV10 single point on a slab, with a search for lower electronic states, 2 runs (96 to 99 atoms): 204 to 333 s each on 16 vCPUs (AMD EPYC, Intel Xeon).", "optB88-vdW single point on a slab, with a search for lower electronic states, 2 runs (96 to 99 atoms): 54 to 62 s each on 16 vCPUs (AMD EPYC, Intel Xeon).", "RPBE single point on a slab, with a search for lower electronic states, 2 runs (96 to 99 atoms): 36 to 44 s each on 16 vCPUs (AMD EPYC).", "rev-vdW-DF2 force constants of an adsorbate by finite differences in the DFT code (99 atoms): 909 s on 16 vCPUs (Intel Xeon)."]}